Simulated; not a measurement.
{"formula": "K3La2SmTe6", "space_group": "C2/m", "property": "band gap", "method": {"name": "HSE06, without phonons or spin–orbit coupling, but for the values that name the coupling", "program": "our DFT code", "known_error": "In our tests on six semiconductors with 4f electrons in the core, HSE06's gap was narrower than the measured one, mostly an edge of absorption, by 0.35 eV on average and by up to 0.6."}, "notes": ["HSE06's band edges were sought on its k-mesh, at points where the ground state's bands lie at or near their edges, and where its own levels pointed to a narrower gap. So a place that symmetry doesn't fix is usually taken from those bands, and is only rough.", "Real 4f levels can lie within the gap, and absorb light below it.", "Coordinates of k are in the reciprocal axes of the conventional cell.", "The remaining notes are on the crystal's structure and ground state.", "Sm is calculated as trivalent, with its 4f electrons held in the core, so their moment and levels are left out. Its PAW file is pslibrary's, regenerated with an added f projector that was set by agreement with VASP.", "Sm's empty 4f level may really lie below the conduction band, and narrow the gap.", "The ground state's values with spin–orbit coupling are our DFT code's without it, plus the changes that VASP finds in r²SCAN, since our DFT code can't add it with our PAW files that hold 4f electrons in the core."], "caution": "The crystal's structure or ground state is in some doubt; see the notes after the results.", "structure": {"cell": {"a": 8.025, "b": 13.901, "c": 8.519, "beta": 108.31}, "sites": [["K", "2a", 0, 0, 0], ["K", "4g", 0, 0.3315, 0], ["La", "4h", 0, 0.1664, 0.5], ["Sm", "2d", 0, 0.5, 0.5], ["Te", "4i", 0.2469, 0, 0.7193], ["Te", "8j", 0.2361, 0.3368, 0.7188]], "relaxed_in": "r²SCAN+rVV10", "starting_structure": "a calculated one from the Alexandria database"}, "values": {"band_gap_eV": 2.1, "gap_type": "indirect", "valence_top_at": "Γ", "conduction_bottom_at": "zone-boundary point k = (0, 1, 0)", "least_direct_gap_eV": 2.53, "least_direct_gap_at": "near k = (0, 0.87, 0)", "band_gap_with_spin_orbit_eV": 1.85, "least_direct_gap_with_spin_orbit_eV": 2.41}, "ground_state": {"method": "r²SCAN+rVV10", "program": "our DFT code", "energy_above_hull_meV_per_atom": 2, "band_gap_eV": 1.79, "band_gap_with_spin_orbit_eV": 1.53, "magnetic_order_without_4f_moments": "none"}, "notes_on_the_results": {"notes": ["The gap with spin–orbit coupling is HSE06's, less the 0.25 eV that the coupling takes from the gap in VASP's r²SCAN on this structure. That is only an estimate, and may be too wide, since VASP's band edges weren't searched for. The least direct gap with it is estimated in the same way. The coupling can't be added in our DFT code, since our PAW files with 4f electrons in the core are only scalar-relativistic.", "The remaining notes are on the crystal's structure and ground state.", "The ground state's band edges weren't searched for again with spin–orbit coupling, so its gap with that may be too wide."]}, "run_times": {"this_property": ["Our DFT code, HSE06 single point with band energies (12 atoms, 3×3×3 k-mesh, bands at 7 k-points): 5.4 min on 16 vCPUs (Intel Xeon)."]}}